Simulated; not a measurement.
{"formula": "Cu3Sb", "space_group": "Fm-3m", "property": "band gap", "method": {"name": "HSE06, without phonons or spin–orbit coupling, but for the values that name the coupling", "program": "dft", "known_error": "In our tests HSE06 closed several narrow gaps, of up to 0.3 eV, and an optical one of 0.75 eV. A zero can also be false where the real crystal has a lower symmetry."}, "notes": ["The remaining notes are on the crystal's structure and ground state.", "A real form can lie above another if it is made at high pressure or temperature. DFT can also misrank two forms, as r²SCAN puts rutile above anatase, and hcp Co above bcc."], "caution": "The crystal's structure or ground state is in some doubt; see the notes after the results.", "structure": {"cell": {"a": 6.169}, "sites": [["Cu", "4a", 0, 0, 0], ["Cu", "8c", 0.25, 0.25, 0.25], ["Sb", "4b", 0.5, 0.5, 0.5]], "relaxed_in": "r²SCAN", "starting_structure": "a calculated one from the Materials Project"}, "values": {"band_gap_eV": 0.0, "band_gap_with_spin_orbit_eV": 0.0}, "ground_state": {"method": "r²SCAN", "program": "dft", "energy_above_hull_meV_per_atom": 210, "band_gap_eV": 0.0, "band_gap_with_spin_orbit_eV": 0.0, "magnetic_order": "none"}, "notes_on_the_results": {"notes": ["When HSE06 is made self-consistent with spin–orbit coupling, there is still no gap.", "The remaining notes are on the crystal's structure and ground state.", "Another structure of this formula, one built by analogy with a form of Cu₃As, in space group I-43d, lies 119 meV per atom below the crystal."]}, "run_times": {"this_property": ["HSE06 single point with band energies (4 atoms, 6×6×6 k-mesh, bands at 3 k-points): 26 s on 16 vCPUs (AMD EPYC).", "r²SCAN+SOC single point with band energies (4 atoms, 432 k-points, with a search for the band edges over many further k-points): 11 s on 4 vCPUs (AMD EPYC).", "HSE06+SOC single point (4 atoms, 6×6×6 k-mesh): 39 s on 16 vCPUs (AMD EPYC).", "Together these used 18 vCPU-minutes."]}}